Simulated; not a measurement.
{"formula": "Ce2SnAt2", "space_group": "R-3m", "property": "Bader charges", "method": {"name": "r²SCAN+rVV10, with Bader's analysis of the density", "program": "our DFT code", "known_error": "In our tests on over 100 crystals, our DFT code's and VASP's mean charges of an element differed by 0.01 e in the median, and by about 0.3 e at most, in perchlorates, where our DFT code's match a calculation with all the electrons."}, "notes": ["A Bader charge is not an oxidation state: in a salt it's usually smaller, and in an alloy it also counts how the atoms share the space.", "Our own script averages the atoms' charges, and gives any maximum of the density on a bond between two like atoms of a non-metal or metalloid to those atoms.", "The values leave out spin–orbit coupling.", "The remaining notes are on the crystal's structure and ground state.", "Nearly all the compounds of At from which the hull is built are copies of like elements' compounds, so a missing competing phase is likelier than usual.", "r²SCAN leaves the 4f electron of trivalent Ce at the Fermi level, which can make an insulator a metal. A partly filled 4f shell has several states in r²SCAN, and a calculation can end in one that is up to 0.1 eV per atom above the lowest. Spin–orbit coupling, left out unless a result names it, is strong in At. In our r²SCAN tests it raised four astatides' formation energies by 0.2 eV per At atom, lowered KAtF₄'s by as much, and narrowed the astatides' gaps by up to 0.9 eV.", "Beside the open 4f shell of trivalent Ce, Eu or Yb, the gap in r²SCAN+rVV10 usually opens at the 4f levels, and was 4 to 8 times too narrow in our tests on five oxides.", "With spin–orbit coupling a gap in r²SCAN+rVV10 is usually too narrow, so it needn't be nearer the real one than the gap without.", "r²SCAN+rVV10 can choose the wrong magnetic order, or give one to a crystal that really has none."], "caution": "The crystal's structure or ground state is in some doubt; see the notes after the results.", "values": {"mean_charges_e": {"Ce": 1.54, "Sn": -1.78, "At": -0.65}, "mean_basin_volumes_Å3": {"Ce": 24.5, "Sn": 44.8, "At": 54.1}}, "structure": {"cell": {"a": 4.593, "c": 33.262}, "sites": [["Ce", "6c", 0, 0, 0.3867], ["Sn", "3a", 0, 0, 0], ["At", "6c", 0, 0, 0.2175]], "relaxed_in": "r²SCAN+rVV10", "starting_structure": "a guess, made by putting other elements into another crystal's structure, with its cell estimated from like compounds, by learned potentials and a fit to DFT's volumes"}, "ground_state": {"method": "r²SCAN+rVV10", "program": "our DFT code", "energy_above_hull_meV_per_atom": 0, "magnetic_order": "antiferromagnetic", "kind_of_order_is_decided_in_this_method": false}, "notes_on_the_results": {"notes": ["The remaining notes are on the crystal's structure and ground state.", "One compound that might be among its lowest competing phases, Ce₁₁Sn₁₀ (structure by analogy, space group I4/mmm, with 42 atoms in its primitive cell), went uncalculated, so the energy above the hull may be too low.", "The magnetic order is undecided, since the states that were compared may fill their orbitals differently."]}, "run_times": {"this_property": ["Our DFT code, r²SCAN+rVV10 single point with Bader charges (10 atoms, 96 k-points, spin-polarised): 2.2 min on 16 vCPUs (Intel Xeon)."]}}